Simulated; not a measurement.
{"formula": "Cr12Al17", "space_group": "I-43m", "property": "magnetic ordering temperature, exchange couplings and magnons", "method": {"name": "r²SCAN linear response, with a classical Monte Carlo", "program": "The DFT code and UppASD 6.0.2"}, "notes": ["These values belong to the calculated collinear order, which may well not be the real one, and another order would have others.", "The spins are turned slightly, with all the electrons free to relax, and the energy is mapped on E = −Σ J e·e over pairs of unit vectors, so a positive J favours parallel spins.", "The response is on a k-mesh of 216 points, with 302 empty bands and a smearing of 0.1 eV.", "The model leaves out anisotropy, which can hold a collinear order against a small gain.", "The Curie–Weiss temperature is much rougher than an ordering temperature, and can have the wrong sign where couplings compete.", "A coupling's neighbours are the number of such pairs that an atom of its first site has, on average.", "The remaining notes are on the crystal's structure and ground state.", "r²SCAN puts the magnetic metals Cr, Fe and Co too low in energy beside many of their compounds, so one that has been made can seem unstable, most of all where that element is among its competing phases.", "r²SCAN can give a metal moments that are too large, or that the real one lacks, and can choose the wrong order.", "r²SCAN's large moments on Cr made several metals' volumes over 5% too large in our tests."], "caution": "Some of these results are doubtful; see the notes after them.", "structure": {"cell": {"a": 9.51}, "sites": [["Cr", "24g", 0.0875, 0.0875, 0.276], ["Al", "2a", 0, 0, 0], ["Al", "8c", 0.3247, 0.3247, 0.3247], ["Al", "24g", 0.1398, 0.1398, 0.5435]], "relaxed_in": "r²SCAN", "starting_structure": "a calculated one from the Open Quantum Materials Database"}, "values": {"neel_temperature_K": null, "mean_field_temperature_K": null, "curie_weiss_temperature_K": -2300, "model_keeps_the_order": false, "magnon_bandwidth_meV": null, "mean_spins_with_what_they_induce_μB": {"Cr": 2.79}, "chief_couplings": [{"pair": "Cr–Cr", "distance_Å": 2.35, "neighbours": 1, "spins": "opposed", "J_meV": -308.4}, {"pair": "Cr–Cr", "distance_Å": 2.54, "neighbours": 1.33, "spins": "opposed", "J_meV": -209.1}, {"pair": "Cr–Cr", "distance_Å": 2.54, "neighbours": 0.667, "spins": "parallel", "J_meV": -38.2}, {"pair": "Cr–Cr", "distance_Å": 4.23, "neighbours": 4, "spins": "33% opposed", "J_meV": {"from": -9.1, "to": 3.3}}, {"pair": "Cr–Cr", "distance_Å": 4.47, "neighbours": 4, "spins": "33% opposed", "J_meV": {"from": -0.9, "to": 15.3}}, {"pair": "Cr–Cr", "distance_Å": 4.89, "neighbours": 0.667, "spins": "half opposed", "J_meV": -18.0}, {"pair": "Cr–Cr", "distance_Å": 4.89, "neighbours": 1.33, "spins": "75% opposed", "J_meV": -9.8}, {"pair": "Cr–Cr", "distance_Å": 5.1, "neighbours": 4, "spins": "67% opposed", "J_meV": {"from": -14.7, "to": -0.3}}]}, "ground_state": {"method": "r²SCAN", "program": "dft", "energy_above_hull_meV_per_atom": 220, "magnetic_order": "antiferromagnetic"}, "notes_on_the_results": {"notes": ["With all its spins parallel, the crystal lies 166 meV per spin above this order in r²SCAN, which is far less than in the model. So its spins don't follow the model, and none of these values can be relied on.", "In this calculation it is a metal.", "All of one atom's couplings add up to: Cr +569 meV. In such a sum each counts as positive where it favours this order. The model fades them out between 7 and 14 Å, and each sum is of the faded ones, though the chief couplings are given whole. Pairs that the crystal's symmetry relates have different couplings in this order, which no Heisenberg model on a rigid lattice would give. One cause may be that the order strains the cell, so that the pairs' lengths differ from those listed by up to 0.13 Å. The couplings are therefore averaged, and then add up to: Cr +419 meV. In the model, parallel spins lie 507 meV per spin above this order, with the structure held.", "Cooled in UppASD, the model ends in a spiral or canted state, 33 meV per spin below this order. That gain is 13.7% of the cooled state's energy. In that state the Cr–Cr pairs at 2.54 Å that are parallel in this order have a mean cosine of −0.50, and the Cr–Cr pairs at 2.54 Å that are opposed in this order have a mean cosine of −0.50. That is for the averaged couplings. With those that were calculated, a small turn lowers this order's energy.", "In a classical Monte Carlo (UppASD) the cooled state orders at 205 K, against 1900 K in mean field. Since that state isn't the collinear order that was calculated, neither of its temperatures is given as a value. Couplings from small turns may not hold so far from the calculated order, so they suggest only that turning some spins would lower it.", "The remaining notes are on the crystal's structure and ground state.", "A non-collinear magnetic order, of which none was calculated, is likely to be lower.", "In its magnetic order, a distortion strains the crystal by up to 0.3% and shifts atoms by up to 0.09 Å, which is averaged out in the structure that is given."]}, "run_times": {"this_property": ["r²SCAN single point (29 atoms, 32 k-points, spin-polarised, light settings): 32 s on 16 vCPUs (Intel Xeon).", "r²SCAN single point with exchange couplings (29 atoms, 6×6×6 k-mesh, spin-polarised): 3.5 h on 32 vCPUs (Intel Xeon).", "UppASD, classical Heisenberg Monte Carlo temperature scan with the model's ground state (12 spins and 1,922 couplings per cell, supercells of some thousands of spins): 2.0 min on 16 vCPUs (AMD EPYC).", "Together these used 114 vCPU-hours."]}}